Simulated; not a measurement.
{"formula": "C10H10B2N4", "space_group": "P2_1/m", "property": "refractive index and optical absorption", "method": {"name": "r²SCAN+rVV10 by independent particles, moved to HSE06's gap, without excitons, local fields, phonons or spin–orbit coupling", "program": "dft", "known_error": "In our tests on three crystals of molecules or rare-gas atoms the refractive index was 6 to 9% too high, partly because their relaxed cells are denser than the measured ones."}, "notes": ["Local fields, which are strong in a molecule or a molecular ion, would lower the index most along its bonds, and can halve the birefringence.", "The onsets rest on HSE06's gap, which is too narrow in such crystals, and leave out excitons, which lower a real edge and so take back much of that error, or reverse it. In our two tests, that gap lay 0.3 and 0.4 eV above the measured edge of absorption.", "Coordinates of k are in the reciprocal axes of the conventional cell.", "The remaining notes are on the crystal's structure and ground state.", "In a crystal of molecules, the gap in r²SCAN+rVV10 was typically 35 to 45% narrower than by G₀W₀ in our tests."], "values": {"refractive_index_at_long_wavelengths": 1.79, "electronic_permittivity": 3.2, "refractive_index_at_589_nm": 1.83, "refractive_index_at_589_nm_by_polarisation": {"nearly perpendicular to the bc plane": 1.65, "at 7° from c": 1.77, "along b": 2.05}, "birefringence_at_long_wavelengths": 0.365, "birefringence_at_589_nm": 0.404, "abbe_number": 25, "onset_of_direct_absorption_at_1_per_μm_eV": 5.23, "onset_above_band_gap_eV": 0.04, "onset_of_direct_absorption_at_10_per_μm_eV": 5.32, "direct_absorption_at_589_nm_per_μm": 0, "efficiency_of_an_ideal_solar_cell_0.5_μm_thick_by_direct_absorption_percent": 0.0}, "structure": {"cell": {"a": 4.062, "b": 15.63, "c": 8.115, "beta": 93.68}, "sites": [["C", "4f", 0.0596, 0.1066, 0.2341], ["C", "4f", 0.1712, 0.0351, 0.2438], ["C", "4f", 0.3096, 0.5474, 0.2551], ["C", "4f", 0.3653, 0.5979, 0.3968], ["C", "4f", 0.4228, 0.5972, 0.1269], ["H", "2e", 0.0225, 0.25, 0.8774], ["H", "2e", 0.0816, 0.25, 0.5244], ["H", "2e", 0.4175, 0.25, 0.0411], ["H", "2e", 0.51, 0.25, 0.4116], ["H", "4f", 0.0397, 0.6695, 0.7736], ["H", "4f", 0.3104, 0.5856, 0.5228], ["H", "4f", 0.4228, 0.5845, -0.0036], ["B", "2e", 0.3188, 0.25, 0.8978], ["B", "2e", 0.3794, 0.25, 0.5405], ["N", "4f", 0.5037, 0.6712, 0.3543], ["N", "4f", 0.4615, 0.1708, 0.8106]], "relaxed_in": "r²SCAN+rVV10", "starting_structure": "a measured one from the Crystallography Open Database"}, "ground_state": {"method": "r²SCAN+rVV10", "program": "dft", "energy_above_hull_meV_per_atom": 495, "magnetic_order": "none"}, "notes_on_the_results": {"notes": ["Every transition is moved up by 0.87 eV, which makes the least direct gap 5.23 eV, as in HSE06. The band gap in HSE06 is 5.19 eV, and without phonons nothing is absorbed between the two.", "The transition across r²SCAN+rVV10's least direct gap, at a point near k = (0.48, 0, −0.33), is weak: its Kane energy 2|p|²/m is 0.52 eV, as a mean over polarisations. The first transition at that point whose mean Kane energy is 1 eV or more lies 0.18 eV higher. But absorption is strong just above that gap, so the transition across the least direct gap doesn't describe the edge.", "Some polarisation reaches 1 per μm at 5.23 eV, and at 5.33 eV all of them do, a spread of 0.10 eV. The first polarisation lies at 4° from c and the last along b, 90° apart.", "Up to 12 eV, the mean ε₂, smoothed by 0.1 eV, has peaks of 12 at 5.8 eV, 2.5 at 6.9 eV, 3.4 at 8.1 eV and 1.4 at 9.2 eV.", "The remaining notes are on the crystal's structure and ground state.", "Its volume ends 9% smaller than in the measured structure from which it began. The calculation leaves out thermal and zero-point expansion."]}, "run_times": {"this_property": ["HSE06 single point with band energies (52 atoms, 10 k-points, bands at 8 k-points): 28 s on 16 vCPUs (Intel Xeon).", "r²SCAN+rVV10 single point with independent-particle optics (52 atoms, 32 k-points, 201 bands, k·p interpolation between the k-points): 47 s on 16 vCPUs (Intel Xeon).", "r²SCAN+rVV10 single point with independent-particle optics (52 atoms, 32 k-points, 1 k-point for the optics, 79 empty bands): 45 s on 16 vCPUs (Intel Xeon).", "Together these used 32 vCPU-minutes."]}}